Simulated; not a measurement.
{"formula": "C3H9In", "space_group": "R-3", "property": "relaxed structure and formation energy", "method": {"name": "r²SCAN+rVV10", "program": "dft", "known_error": "On molecular and organic crystals with hydrogen in our tests, none with a Hubbard U, it put 14 formation energies 0.1 eV per atom below their measured enthalpies, and made volumes 5% too small, on average. Its competing phases and elements may have used any of our builds. Put on one zero, their energies agreed within 0.13 meV per atom in nine of ten, but about one magnetic run in fifty ended in another state."}, "notes": ["The hull is built from a list of measured and predicted phases of these elements, in the same method. Most of those were relaxed by a learned potential and then loosely by DFT, which in a few left the potential's cell as it was.", "The formation energy leaves out zero-point energy, which matters with so much hydrogen.", "The cohesive energy is relative to free atoms, and not to free molecules.", "An organic compound can lie far above the hull and still keep, since its bonds change only over high barriers.", "The groups are judged by their atoms' distances, and leave out bonds to metals.", "A label such as C1 counts that element's sites, in the structure's order.", "The formation energy is relative to fcc In, graphite and H₂ molecules.", "Another structure of this formula may hold other molecules, as an isomer does, and then isn't a form of the same compound.", "In a crystal of molecules, the gap in r²SCAN+rVV10 was typically 35 to 45% narrower than by G₀W₀ in our tests."], "structure": {"cell": {"a": 21.79, "c": 6.295}, "sites": [["In", "18f", 0.0279, 0.2231, 0.1689], ["C", "18f", 0.008, 0.4149, 0.6716], ["C", "18f", 0.0598, 0.2134, 0.4881], ["C", "18f", 0.0604, 0.8651, 0.9996], ["H", "18f", -0.0007, 0.55, 0.4355], ["H", "18f", 0.0082, 0.3724, 0.5801], ["H", "18f", 0.0177, 0.2019, 0.6024], ["H", "18f", 0.0344, 0.607, 0.2102], ["H", "18f", 0.0418, 0.8959, 0.0871], ["H", "18f", 0.0706, 0.5109, 0.2014], ["H", "18f", 0.0721, 0.1707, 0.4944], ["H", "18f", 0.0818, 0.8415, 0.1089], ["H", "18f", 0.099, 0.8973, 0.8786]], "relaxed_in": "r²SCAN+rVV10", "before_relaxation": {"source": "a measured one from the Crystallography Open Database", "space_group": "R-3", "cell": {"a": 22.195, "c": 6.428}, "sites": [["In", "18f", 0.0261, 0.2232, 0.1697], ["C", "18f", 0.0092, 0.4166, 0.6838], ["C", "18f", 0.0555, 0.2123, 0.4809], ["C", "18f", 0.0596, 0.8621, 0.995], ["H", "18f", 0.0014, 0.5488, 0.3735], ["H", "18f", 0.0102, 0.3875, 0.5711], ["H", "18f", 0.0141, 0.1906, 0.5697], ["H", "18f", 0.0266, 0.6125, 0.2149], ["H", "18f", 0.0416, 0.8858, 0.0823], ["H", "18f", 0.075, 0.4972, 0.203], ["H", "18f", 0.0771, 0.1831, 0.4781], ["H", "18f", 0.0829, 0.8439, 0.0826], ["H", "18f", 0.0928, 0.8951, 0.8942]]}}, "values": {"formation_energy_eV_per_atom": -0.063, "energy_above_hull_meV_per_atom": 160, "cohesive_energy_eV_per_atom": 3.66, "band_gap_eV": 4.25, "gap_is_direct": false, "least_direct_gap_eV": 4.29, "density_g_per_cm3": 1.85, "volume_Å3_per_atom": 11.06, "magnetic_order": "none", "covalent_groups_of_non_metals_per_formula_unit": {"CH3": 3}, "dimensions_of_bonding": 0, "is_polar": false, "nearest_neighbours_Å": {"C–H": 1.09, "In–C": 2.17}, "neighbours": {"In": "3 C (1 at 2.17 and 2 at 2.19 Å) [InC₃ trigonal plane; 1 more C at 2.89 Å]", "C1, C2 and C3": "3 H at 1.09 Å and 1 In at 2.17 to 2.19 Å", "H1, H2, H3, H4, H5, H6, H7, H8 and H9": "1 C at 1.09 Å"}, "lowest_mixture_of_other_formulas": [{"formula": "CH4", "space_group": "I-43m", "share_of_atoms": 0.865, "formation_energy_eV_per_atom": -0.258, "structure_is_from": "the Materials Project"}, {"formula": "In", "share_of_atoms": 0.077}, {"formula": "C", "share_of_atoms": 0.058}], "energy_above_that_mixture_meV_per_atom": 160}, "measured": ["Measured at 100 K: a = 22.195 Å and c = 6.428 Å (Lewiński et al., Organometallics, 2005; COD 4075973). The relaxed volume is 5.6% smaller. In the measured cell, the relaxed fractional coordinates put every atom but H within 0.10 Å of its measured place, and every H within 0.41 Å. A measured place of H is often rough, above all where it was found with X-rays, which hardly see H and put it too near the atom that it is bonded to.", "Measured: volume 11.72 Å³/atom (100 K, diffraction)."], "notes_on_the_results": {"notes": ["DFT reaches this structure both by itself and after a learned potential has taken the relaxation's first steps. No distortion of lower symmetry was looked for, except any that an order of spins or orbitals brings, so the crystal may be unstable against one.", "Its volume ends 6% smaller than in the measured structure from which it began. The calculation leaves out thermal and zero-point expansion.", "The strongest bonds, judged by their lengths, form separate InC₃H₉ groups, and the shortest contact between those is H–H at 2.34 Å. Between atoms other than H it is In–C at 2.89 Å.", "Another structure of this formula, in space group P4_2/n, lies 2 meV per atom below the crystal, which counts as a tie, and its volume is about 14% smaller.", "The relaxed crystal is itself among the listed phases, and the Materials Project or the COD lists a sample in its space group.", "No moments survive from a start with parallel spins.", "The band gap is indirect, from a point near k = (0.85, −0.54, 0.34) to Γ. The least direct gap lies at Γ. Here k is in the reciprocal axes of the conventional cell."]}, "run_times": {"relaxation_and_ground_state": ["The learned potential PET-MAD, first guess at the structure, which DFT may not use (78 atoms): 25 s on 4 vCPUs (AMD EPYC).", "r²SCAN+rVV10 single point, 2 runs (78 atoms, 16 k-points, spin-polarised): 38 s each on 4 vCPUs (AMD EPYC).", "r²SCAN+rVV10 relaxation (78 atoms, 16 k-points, 12 steps): 7 s on one H100 GPU.", "r²SCAN+rVV10 relaxation (78 atoms, 7 k-points, 8 steps): 40 s on 4 vCPUs (Intel Xeon 6975P-C).", "r²SCAN+rVV10 relaxation (78 atoms, 54 k-points, 2 steps): 13 s on 16 vCPUs (AMD EPYC).", "r²SCAN+rVV10 single point with band energies (78 atoms, 16 k-points, bands at 19 k-points): 14 s on 16 vCPUs (Intel Xeon).", "r²SCAN+rVV10 single point with band energies (78 atoms, 16 k-points, bands at 18 k-points): 3 s on one H100 GPU.", "r²SCAN+rVV10 single point with band energies (78 atoms, 16 k-points, bands at 15 k-points): 53 s on 4 vCPUs (Intel Xeon 6975P-C).", "Together these used 20 vCPU-minutes and 10 s of an H100."]}}